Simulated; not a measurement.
{"formula": "MgZn3O4", "space_group": "Cm", "property": "point defect", "of": {"defect": "F on O's site", "site": ["O", "2a", 0.5571, 0, 0.2204]}, "method": {"name": "r²SCAN supercell at one k-point, searched from several starting structures in PBEsol, corrected for its size, and set against HSE06's band edges", "program": "VASP 6.6.1, with our DFT code for the band edges and the permittivity, and pydefect 0.10.1 for the correction", "known_error": "Twenty donors' levels were 0.15 eV from measured ones on average, but the seven deeper than 0.1 eV were 0.4 off and the worst 1.4; formation energies were 0.5 eV off for Schottky and Frenkel pairs, nearly all in halides, and a like calculation of neutral oxygen vacancies was 0.8 eV off."}, "notes": ["The remaining notes are on the crystal's structure and ground state.", "The gap of an oxide of Zn, Cd, In or tetravalent Sn in r²SCAN is often half the real one."], "caution": "Some of these results are doubtful; see the notes after them.", "structure": {"cell": {"a": 11.784, "b": 3.25, "c": 5.609, "beta": 118.43}, "sites": [["Mg", "2a", 0, 0, 0], ["Zn", "2a", 0.2474, 0, 0.9094], ["Zn", "2a", 0.4985, 0, 0.495], ["Zn", "2a", 0.7481, 0, 0.4147], ["O", "2a", 0.0565, 0, 0.7219], ["O", "2a", 0.3064, 0, 0.3042], ["O", "2a", 0.5571, 0, 0.2204], ["O", "2a", 0.8096, 0, 0.8084]], "relaxed_in": "r²SCAN", "starting_structure": "a calculated one from the Materials Project"}, "values": {"host_band_gap_eV": 3.08, "stable_charges": [1, 0], "transition_levels": [{"charges": "+1/0", "above_valence_band_eV": 3.02, "below_conduction_band_eV": 0.05, "kind": "shallow donor"}], "formation_energy_with_fermi_level_at_valence_band_top_eV": {"+1": -1.76, "0": 1.26}, "formation_energy_with_fermi_level_in_mid_gap_eV": -0.23, "growth_for_these_energies": {"favours_the_defect": "most", "chemical_potentials_from_elements_at_0_K_eV": {"F": -4.42, "O": -3.27}, "in_equilibrium_with": ["the phases into which the crystal would decompose, in its place", "elemental Zn", "solid ZnO from the Materials Project", "solid MgF₂ from the Materials Project"]}}, "ground_state": {"method": "r²SCAN", "program": "our DFT code", "energy_above_hull_meV_per_atom": 25, "magnetic_order": "none"}, "notes_on_the_results": {"notes": ["Charges from +1 to −1 were calculated, in a supercell of 72 atoms whose images lie 9.8 Å apart. There, at one mean-value k-point, away from Γ, VASP relaxed eleven defect structures with PBEsol, and then, with r²SCAN, the best at each charge that the defect held. A relaxation stops, often at its first step in the second functional, once it is predicted to gain under 4 meV more in the first or 8 meV in the second, and that gain is counted. One that runs out of steps may have up to 50 meV left. The size correction (after Kumagai and Oba) uses a static permittivity of 7.6 to 8.6 by axis. Of three sites it is on the one that is lowest at a charge of +1, by 0.02 and 0.02 eV in PBEsol. Its other charges were started only there, and on another site its levels may differ. Of the four sites that O has, only three were calculated.", "Aligned by the mean electrostatic potential, HSE06's valence-band top lies 0.92 eV below r²SCAN's, and its conduction-band bottom 0.34 eV above r²SCAN's, whose gap is 1.81 eV with the supercell's settings. Unless it is said below, a deep level stays put while those edges move, so its depth changes by that edge's shift.", "The level (+1/0) is shallow: no deeper state of its electron was found by a search that began in PBEsol, and a hydrogen-like model with a calculated band mass of 0.25 free-electron masses binds it by roughly 0.054 eV.", "At a charge of +1, it has 2 Mg at 1.99 Å and 2 Zn at 2.27 to 2.33 Å, where O had 2 Mg at 1.96 Å and 2 Zn at 1.97 Å.", "These energies put the crystal 25 meV per atom above its competing phases of other formulas, which is within the functional's error, so it is taken as level with them, which narrows the chemical potentials' range or fixes them.", "At a charge of −1 the extra electrons spread widely from each of the search's usual starting structures that settled in PBEsol, whose conduction band lies too low. So four distorted starting structures were relaxed again at a k-point where that band lies 0.98 eV higher. The lowest structure that kept those electrons localised was relaxed in r²SCAN at the usual k-point, and kept them there too.", "With the Fermi level at the valence-band top, the formation energy is 5.84 eV at a charge of −1. By these runs that charge is never stable, and in a larger cell the defect may not keep it.", "F₂ and O₂ are taken as no richer than at 1000 K and 1 bar, and all else is at 0 K. With the Fermi level less than 1.76 eV above the valence-band top its energy is below zero, so it would form until it had pushed the Fermi level back.", "Only the nearest neighbours are listed, so longer bonds may be left out. HSE06 often makes so wide a gap too narrow, by a few tenths of an eV or, in the widest, by over 2 eV, so levels may lie further from one edge or both than is given, and one just inside the true gap may be missed. The edges' error also passes into the formation energies of charged states, and of those with a shallow or localised carrier."]}, "run_times": {"this_property": ["Our DFT code, r²SCAN single point (8 atoms, 96 k-points): 5 s on 4 vCPUs (AMD EPYC 9R45).", "Our DFT code, HSE06 single point with band energies (8 atoms, 108 k-points, bands at 1 k-point): 26 s on 16 vCPUs (AMD EPYC).", "Our DFT code, r²SCAN single point with band energies (8 atoms, 225 k-points, bands at 4 k-points): 7 s on 4 vCPUs (Intel Xeon 6975P-C).", "Our DFT code, r²SCAN DFPT Γ-point phonons, permittivity and Born charges with their ground state (8 atoms, 160 k-points, further k-points of its own for the field's response): 1.8 min on 4 vCPUs (AMD EPYC 9R45).", "pydefect, finite-size charge corrections, 11 runs: 2 to 3 s each on 4 vCPUs, summing to 28 s.", "Its runs, timed or not, include those on the perfect crystal, and any on an element, but not those behind its hull of competing phases."]}}